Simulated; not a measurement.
{"formula": "LiCaGaF6", "space_group": "P-31c", "property": "band gap under pressure", "method": {"name": "r²SCAN, from cells of slightly less and more volume with the shape and atoms relaxed, at 0 K", "program": "dft", "known_error": "In our tests of r²SCAN on nine mostly stiff crystals without moments, the gap's dE/d ln V was on average 1.0 eV from the measured one and its dE/dP 7 meV per GPa, though a soft crystal's error per GPa can be many times that."}, "notes": ["The remaining notes are on the crystal's structure and ground state.", "The gap of a halide in r²SCAN is typically 25 to 35% too narrow, by our tests."], "structure": {"cell": {"a": 5.065, "c": 9.771}, "sites": [["Li", "2c", "1/3", "2/3", 0.25], ["Ca", "2b", 0, 0, 0], ["Ga", "2d", "2/3", "1/3", 0.25], ["F", "12i", 0.017, 0.3665, 0.6407]], "relaxed_in": "r²SCAN", "starting_structure": "a calculated one from the Materials Project"}, "values": {"gap_slope_with_pressure_meV_per_GPa": 67.3, "gap_slope_with_log_volume_eV": -4.79, "least_direct_gap_slope_with_log_volume_eV": -4.99, "hydrostatic_bulk_modulus_GPa": 71.1}, "ground_state": {"method": "r²SCAN", "program": "dft", "energy_above_hull_meV_per_atom": 0, "band_gap_eV": 7.68, "magnetic_order": "none"}, "notes_on_the_results": {"notes": ["With 2% less and more volume (steps of 0.02 in ln V), and the shape and atoms relaxed, the pressure changes by +1.49 and −1.36 GPa, which is a bulk modulus of 71.1 GPa. Each 1% of volume changes a by 0.32% and c by 0.36%.", "The r²SCAN gap changes by +97 meV when squeezed and by −95 meV when stretched, so dE/d ln V is −4.79 eV and dE/dP is 67.3 meV per GPa.", "The least direct gap changes by +100 meV when squeezed and by −99 meV when stretched, so its dE/d ln V is −4.99 eV and its dE/dP is 70.2 meV per GPa."]}, "run_times": {"this_property": ["r²SCAN relaxation in a fixed cell, 7 runs (18 atoms, 256 k-points): from 7 s (1 step) to 16 s (4 steps) on 16 vCPUs (AMD EPYC), summing to 73 s.", "r²SCAN single point with band energies, 3 runs (18 atoms, 48 k-points, bands at 30 k-points): 15 s each on 4 vCPUs (AMD EPYC), summing to 45 s.", "Together these used 22 vCPU-minutes."]}}